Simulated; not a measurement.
{"formula": "KTlGa2Br8", "space_group": "R-3", "property": "Bader charges", "method": {"name": "r²SCAN+rVV10, with Bader's analysis of the density", "program": "our DFT code", "known_error": "In our tests on over 100 crystals, our DFT code's and VASP's mean charges of an element differed by 0.01 e in the median, and by about 0.3 e at most, in perchlorates, where our DFT code's match a calculation with all the electrons."}, "notes": ["A Bader charge is not an oxidation state: in a salt it's usually smaller, and in an alloy it also counts how the atoms share the space.", "Our own script averages the atoms' charges, and gives any maximum of the density on a bond between two like atoms of a non-metal or metalloid to those atoms.", "The values leave out spin–orbit coupling.", "The remaining notes are on the crystal's structure and ground state.", "Without spin–orbit coupling, the gap in r²SCAN+rVV10 of a halide of Tl or Pb is typically about 10% too narrow.", "With spin–orbit coupling a gap in r²SCAN+rVV10 is usually too narrow, so it needn't be nearer the real one than the gap without."], "structure": {"cell": {"a": 6.963, "c": 28.502}, "sites": [["K", "3a", 0, 0, 0], ["Tl", "3b", 0, 0, 0.5], ["Ga", "6c", 0, 0, 0.2409], ["Br", "6c", 0, 0, 0.1595], ["Br", "18f", 0.0106, 0.3977, 0.065]], "relaxed_in": "r²SCAN+rVV10", "starting_structure": "a calculated one from the Alexandria database"}, "values": {"mean_charges_e": {"K": 0.87, "Tl": 0.78, "Ga": 1.4, "Br": -0.56}, "mean_basin_volumes_Å3": {"K": 22.9, "Tl": 34.9, "Ga": 12.5, "Br": 39.4}}, "ground_state": {"method": "r²SCAN+rVV10", "program": "our DFT code", "energy_above_hull_meV_per_atom": 17, "magnetic_order": "none"}, "run_times": {"this_property": ["Our DFT code, r²SCAN+rVV10 single point with Bader charges (12 atoms, 108 k-points): 11 s on 16 vCPUs (Intel Xeon)."]}}